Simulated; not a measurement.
{"formula": "Ba8AgAs5", "space_group": "I-4", "property": "relaxed structure and formation energy", "method": {"name": "r²SCAN+rVV10", "program": "dft"}, "notes": ["A learned potential took the relaxation's first steps, and DFT finished it. No distortion of lower symmetry was looked for, except any that an order of spins or orbitals brings, so the crystal may be unstable against one.", "The hull is built from a list of measured and predicted phases of these elements, in the same method. Most of those were relaxed by a learned potential and then loosely by DFT, which in a few left the potential's cell as it was.", "In our tests the cohesive energies of 22 transition metals missed by 0.4 eV per atom on average, and a compound carries its elements' errors in proportion.", "A label such as Ba1 counts that element's sites, in the structure's order.", "The formation energy is relative to bcc Ba, fcc Ag and grey As.", "Our list of phases has no other structure of this formula, so none was compared.", "The gap in r²SCAN+rVV10 is typically 20 to 30% too narrow, by our tests."], "values": {"formation_energy_eV_per_atom": -1.242, "energy_above_hull_meV_per_atom": 0, "cohesive_energy_eV_per_atom": 3.83, "band_gap_eV": 1.18, "gap_is_direct": false, "least_direct_gap_eV": 1.21, "density_g_per_cm3": 5.32, "volume_Å3_per_atom": 35.27, "magnetic_order": "none", "dimensions_of_bonding": 3, "is_polar": false, "nearest_neighbours_Å": {"Ba–As": 3.23, "Ba–Ag": 3.47}, "neighbours": {"Ba1": "5 As at 3.23 to 3.73 Å and 1 Ag at 3.70 Å", "Ba2": "5 As at 3.28 to 3.55 Å and 1 Ag at 3.47 Å", "Ag": "8 Ba (4 at 3.47 and 4 at 3.70 Å)", "As1": "8 Ba (4 at 3.26 and 4 at 3.55 Å)", "As2": "8 Ba at 3.23 to 3.73 Å"}, "shortest_distances_of_other_pairs_Å": {"Ba–Ba": 3.67}, "lowest_mixture_of_other_formulas": [{"formula": "Ba20As13", "space_group": "Fdd2", "share_of_atoms": 0.907, "formation_energy_eV_per_atom": -1.345, "structure_is_from": "the Materials Project"}, {"formula": "BaAg5", "space_group": "P6/mmm", "share_of_atoms": 0.055, "formation_energy_eV_per_atom": -0.147, "structure_is_from": "the Materials Project"}, {"formula": "BaAg2", "space_group": "Imma", "share_of_atoms": 0.038, "formation_energy_eV_per_atom": -0.259, "structure_is_from": "the Materials Project"}], "energy_above_that_mixture_meV_per_atom": -5}, "structure": {"cell": {"a": 9.985, "c": 9.905}, "sites": [["Ba", "8g", 0.0687, 0.1876, 0.3142], ["Ba", "8g", 0.0787, 0.3341, 0.9436], ["Ag", "2a", 0, 0, 0], ["As", "2c", 0, 0.5, 0.25], ["As", "8g", 0.1314, 0.254, 0.6269]], "relaxed_in": "r²SCAN+rVV10", "before_relaxation": {"source": "a guess, made by putting other elements into another crystal's structure, and relaxing or resizing it with learned potentials", "space_group": "I-4", "cell": {"a": 10.04, "c": 9.981}, "sites": [["Ba", "8g", 0.0687, 0.1893, 0.3158], ["Ba", "8g", 0.0747, 0.3317, 0.9417], ["Ag", "2a", 0, 0, 0], ["As", "2c", 0, 0.5, 0.25], ["As", "8g", 0.1313, 0.2537, 0.6279]]}}, "notes_on_the_results": {"notes": ["Through its 5 As, Ba1 shares faces with 2 Ba, edges with 8 Ba, and corners with 13 Ba (Ba–As–Ba 95 to 164°). Through its 5 As, Ba2 shares faces with 3 Ba, edges with 5 Ba, and corners with 16 Ba (Ba–As–Ba 93 to 164°). That count leaves out Ag.", "The relaxed crystal is itself among the listed phases, one built by analogy with a form of Ba₈AuAs₅.", "No moments survive from a start with parallel spins.", "The band gap is indirect, from a point near k = (0.17, 0.5, 0) to the zone-boundary point k = (0.5, 0.5, 0.5). The least direct gap lies at a point near k = (0.5, 0.25, 0.5). Here k is in the reciprocal axes of the conventional cell."], "on_the_method": {"known_error": "On compounds with a large volume per atom in our tests, it missed measured formation enthalpies by 0.06 eV per atom and volumes by 1.7% on average. Its competing phases and elements may have used any of our builds. Put on one zero, their energies agreed within 0.13 meV per atom in nine of ten, but about one magnetic run in fifty ended in another state."}}, "run_times": {"relaxation_and_ground_state": ["The learned potential PET-MAD, first guess at the structure, which DFT may not use (14 atoms): 15 s on 4 vCPUs (AMD EPYC).", "r²SCAN+rVV10 single point (14 atoms, 3×3×3 k-mesh, spin-polarised): 24 s on 4 vCPUs (AMD EPYC).", "r²SCAN+rVV10 relaxation, 2 runs (14 atoms): 13 s (3×3×3 k-mesh, 6 steps) and 15 s (96 k-points, 2 steps) on 16 vCPUs (AMD EPYC).", "r²SCAN+rVV10 single point with band energies, 2 runs (14 atoms, 3×3×3 k-mesh): 16 s (bands at 36 k-points) and 17 s (bands at 44 k-points) on 16 vCPUs (AMD EPYC).", "r²SCAN+rVV10 single point with band energies, 2 runs (14 atoms, 3×3×3 k-mesh, bands at 15 k-points): 25 to 28 s each on 4 vCPUs (AMD EPYC).", "Together these used 22 vCPU-minutes."]}}